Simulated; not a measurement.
{"formula": "Sc5MnIr6", "space_group": "Immm", "property": "orbital make-up of the electronic states", "method": {"name": "r²SCAN, with Löwdin's projections of the states", "program": "our DFT code", "known_error": "In our tests on 61 crystals, our DFT code and VASP agreed within 0.05 eV on a centre and 1 point on a share nine times in ten, but another choice of orbitals often changes a share by 10 to 60% of itself, and typically moves a centre by 0.1 eV, or by 0.3 for an early metal's d and 0.7 for a metal's p."}, "notes": ["Our DFT code projects the states on free atoms' orbitals, made orthogonal by Löwdin's method, and our own script averages over energy, so counts and shares are approximate.", "A shell's centre is the mean energy of the middle 80% of its filled states, over all its element's atoms, and its marks are the means around their 10% and 90% points. Its count includes its share of the bonds, so a formally empty shell has one too.", "Energies are from the Fermi level, and states are counted down to −12 eV, or −17 for Sc 3d. A shell may have gaps between its marks, so its centre is a mean and needn't be a level. Weight in a distant band can pull a mark far out, and the centre too.", "Densities of states are of both spins, and are converged to about 5%, except beside narrow peaks and in dips. Those at the Fermi level are averaged over about 0.1 eV, so beside a steep edge they take in its tail.", "The rest of the states lies in shells that aren't named, such as most elements' outer s, or in no orbital, as between the atoms. Most metals' empty p shells aren't projected on, so their neighbours' counts and shares take in part of that weight.", "The d shell of Sc is wide enough to take in part of the neighbours' states, so its weight in the filled states and at the Fermi level can be too high.", "These states are calculated without spin–orbit coupling, which would split Ir 5d.", "The remaining notes are on the crystal's structure and ground state.", "r²SCAN can give a metal moments that are too large, or that the real one lacks, and can choose the wrong order."], "structure": {"cell": {"a": 4.5, "b": 6.387, "c": 13.487}, "sites": [["Sc", "2a", 0, 0, 0], ["Sc", "4i", 0, 0, 0.3376], ["Sc", "4j", 0.5, 0, 0.1674], ["Mn", "2d", 0.5, 0, 0.5], ["Ir", "4h", 0, 0.2496, 0.5], ["Ir", "8l", 0, 0.251, 0.1661]], "relaxed_in": "r²SCAN", "starting_structure": "a calculated one from the Alexandria database"}, "values": {"filled_shells": {"Sc 3d": {"electrons_per_atom": 1.9, "centre_eV": -2.87, "lower_mark_eV": -4.8, "upper_mark_eV": -0.8}, "Mn 3d": {"electrons_per_atom": 5.5, "centre_eV": -2.89, "lower_mark_eV": -4.6, "upper_mark_eV": -1.0}, "Ir 5d": {"electrons_per_atom": 8.1, "centre_eV": -2.88, "lower_mark_eV": -4.4, "upper_mark_eV": -1.4}}, "states_at_the_fermi_level_per_eV_per_atom": 0.23, "mean_states_per_eV_per_atom_in_ranges_from_the_fermi_level": {"−1.5 to 0 eV": 0.55, "−0.3 to 0 eV": 0.31, "0 to 0.3 eV": 0.19, "0 to 1.5 eV": 0.44}, "shares_at_the_fermi_level_percent": {"Ir 5d": 38, "Sc 3d": 26, "Mn 3d": 5, "the rest": 32}, "states_at_the_fermi_level_per_eV_per_atom_of_its_element": {"Sc 3d": 0.14, "Mn 3d": 0.14, "Ir 5d": 0.17}}, "ground_state": {"method": "r²SCAN", "program": "our DFT code", "energy_above_hull_meV_per_atom": 20, "magnetic_order": "ferromagnetic"}, "notes_on_the_results": {"notes": ["Within 1.5 eV of the Fermi level the density of states, per eV and atom and averaged over about 0.1 eV, is highest (1.18) at the lower end of that range. Within 1.5 eV of the Fermi level it is lowest (0.13) at +0.45 eV."]}, "run_times": {"this_property": ["Our DFT code, r²SCAN single point with density of states (12 atoms, 8×8×8 k-mesh, 15×15×15 k-mesh for the density of states, spin-polarised): 3.5 min on 16 vCPUs (Intel Xeon)."]}}